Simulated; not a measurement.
{"formula": "PbY2O4", "space_group": "Fd-3m", "property": "effective masses", "method": {"name": "r²SCAN without spin–orbit coupling or phonons, as the bare bands' conductivity masses, averaged over each edge's carriers at 300 K", "program": "The DFT code and BoltzTraP2 26.3.1", "known_error": "Without spin–orbit coupling, masses in compounds of Tl, Pb, Bi, Po or At can be far off, and in our tests on two lead chalcogenides were about four times the measured ones or more."}, "notes": ["The distance to the next band is the least at one k-point, among the states within 0.1 eV of the edge.", "Spin–orbit coupling on its heavy atoms can change the masses markedly.", "Coordinates of k are in the reciprocal axes of the conventional cell.", "The remaining notes are on the crystal's structure and ground state.", "The gap in r²SCAN is typically 20 to 30% too narrow, by our tests.", "With spin–orbit coupling a gap in r²SCAN is usually too narrow, so it needn't be nearer the real one than the gap without."], "caution": "Some of these results are doubtful; see the notes after them.", "structure": {"origin_choice": 2, "cell": {"a": 9.803}, "sites": [["Pb", "8a", 0.125, 0.125, 0.125], ["Y", "16d", 0.5, 0.5, 0.5], ["O", "32e", 0.2678, 0.2678, 0.2678]], "relaxed_in": "r²SCAN", "starting_structure": "a calculated one from the Open Quantum Materials Database"}, "values": {"electron_mass_mₑ": 1.2, "electron_density_of_states_mass_mₑ": 6.7, "effective_density_of_conduction_states_at_300_K_per_cm3": 4.4e+20, "conduction_bottom_at": "near k = (0.7, 0.7, 0)", "distance_to_the_next_conduction_band_eV": 0.0, "hole_mass_mₑ": 2.2, "hole_density_of_states_mass_mₑ": 12, "effective_density_of_valence_states_at_300_K_per_cm3": 1e+21, "valence_top_at": "near k = (1, 0.22, 0.2)", "distance_to_the_next_valence_band_eV": 0.0}, "ground_state": {"method": "r²SCAN", "program": "dft", "energy_above_hull_meV_per_atom": 96, "magnetic_order": "none"}, "notes_on_the_results": {"notes": ["With spin–orbit coupling the conduction bottom is at Γ, so the electrons' masses may differ from these."]}, "run_times": {"this_property": ["r²SCAN single point with band energies, 2 runs (14 atoms, 4×4×4 k-mesh): 5 s (bands at 2 k-points) and 8 s (bands at 16 k-points) on 4 vCPUs (Intel Xeon).", "r²SCAN single point with band energies, 5 runs (14 atoms, 4×4×4 k-mesh): from 11 s (bands at 74 k-points) to 38 s (bands at 320 k-points) on 16 vCPUs (Intel Xeon), summing to 1.7 min.", "BoltzTraP2, band interpolation and Boltzmann transport (14 atoms, 7 bands, 326 irreducible k-points): 9 s on 4 vCPUs (Intel Xeon).", "Together these used 29 vCPU-minutes."]}}